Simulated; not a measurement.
{"formula": "NaFePO4", "space_group": "Pnma", "property": "relaxed structure and formation energy", "method": {"name": "r²SCAN+U (U = 2.5 eV on Fe)", "program": "dft", "known_error": "On oxides and halides with a U in our tests, it missed measured formation enthalpies by 0.03 eV per atom and volumes by 1% on average. Its competing phases and elements may have used any of our builds. Put on one zero, their energies agreed within 0.13 meV per atom in nine of ten, but about one magnetic run in fifty ended in another state."}, "notes": ["A learned potential took the relaxation's first steps, and DFT finished it. No distortion of lower symmetry was looked for, except any that an order of spins or orbitals brings, so the crystal may be unstable against one.", "The hull is built from a list of measured and predicted phases of these elements, in the same method. Most of those were relaxed by a learned potential and then loosely by DFT, which in a few left the potential's cell as it was.", "The energies of the metals with a U, and of O₂, F₂ and Cl₂, each have a shift that is fitted to measured formation enthalpies.", "A label such as O1 counts that element's sites, in the structure's order.", "The formation energy is relative to bcc Na, Fe's fitted energy, black P (measured enthalpies usually start from red P or else from white P, which lies higher) and O₂'s fitted energy.", "In our tests on oxides, the gap in r²SCAN with a U missed measured ones by 0.5 eV on average, and was about as often too wide as too narrow.", "r²SCAN+U can choose the wrong magnetic order, or give one to a crystal that really has none."], "caution": "Some of these results are doubtful; see the notes after them.", "values": {"formation_energy_eV_per_atom": -2.311, "energy_above_hull_meV_per_atom": 0, "band_gap_eV": 3.44, "gap_is_direct": true, "least_direct_gap_eV": 3.44, "density_g_per_cm3": 3.72, "volume_Å3_per_atom": 11.1, "magnetic_order": "antiferromagnetic", "kind_of_order_is_decided_in_this_method": true, "net_moment_μB_per_formula_unit": 0.0, "dimensions_of_bonding": 3, "is_polar": false, "nearest_neighbours_Å": {"P–O": 1.53, "Fe–O": 2.0, "Na–O": 2.32}, "neighbours": {"Na": "10 O at 2.32 to 2.99 Å", "Fe": "6 O (2 at 2.00, 2 at 2.20 and 2 at 2.36 Å) [FeO₆ octahedron, uneven bonds, angles 76 to 104°]", "P": "4 O (2 at 1.53, 1 at 1.54 and 1 at 1.55 Å)", "O1": "1 P at 1.55 Å, 2 Fe at 2.20 Å and 2 Na at 2.44 and 2.59 Å", "O2": "1 P at 1.54 Å, 2 Fe at 2.36 Å and 2 Na at 2.37 and 2.65 Å", "O3": "1 P at 1.53 Å, 1 Fe at 2.00 Å (P–O–Fe 139°) and 3 Na (1 at 2.32, 1 at 2.93 and 1 at 2.99 Å)"}, "shortest_distances_of_other_pairs_Å": {"Na–P": 2.95, "Na–Fe": 3.22, "Fe–Fe": 3.43}, "lowest_mixture_of_other_formulas": [{"formula": "Na2Fe3(PO4)3", "space_group": "C2/c", "share_of_atoms": 0.816, "formation_energy_eV_per_atom": -2.296, "structure_is_from": "the Materials Project"}, {"formula": "Na3PO4", "space_group": "P-42_1c", "share_of_atoms": 0.163, "formation_energy_eV_per_atom": -2.445, "structure_is_from": "the Materials Project"}, {"formula": "Fe", "share_of_atoms": 0.02}], "energy_above_that_mixture_meV_per_atom": -38}, "measured": ["Measured at an unlisted temperature: a = 8.990 Å, b = 6.868 Å and c = 5.044 Å (Barpanda et al., Chemistry of Materials, 2013; COD 4001804). The relaxed volume is 0.2% smaller. In the measured cell, the relaxed fractional coordinates put every atom within 0.03 Å of its measured place.", "Measured: density 3.66 g/cm³ (maricite).", "Measured: density 3.66 g/cm³ (maricite, measured specific gravity, natural mineral).", "Measured: volume 11.12 Å³/atom (diffraction)."], "structure": {"cell": {"a": 9.005, "b": 6.854, "c": 5.034}, "sites": [["Na", "4c", 0.1499, 0.25, 0.4707], ["Fe", "4a", 0, 0, 0], ["P", "4c", 0.3245, 0.25, 0.9664], ["O", "4c", 0.1519, 0.25, 0.9557], ["O", "4c", 0.3838, 0.25, 0.2543], ["O", "8d", 0.1204, 0.5673, 0.3203]], "relaxed_in": "r²SCAN+U (U = 2.5 eV on Fe)", "before_relaxation": {"source": "a measured one from the Crystallography Open Database", "space_group": "Pnma", "cell": {"a": 8.99, "b": 6.868, "c": 5.044}, "sites": [["Na", "4c", 0.1504, 0.25, 0.4704], ["Fe", "4a", 0, 0, 0], ["P", "4c", 0.3242, 0.25, 0.9643], ["O", "4c", 0.1516, 0.25, 0.95], ["O", "4c", 0.3838, 0.25, 0.25], ["O", "8d", 0.1214, 0.5683, 0.3181]]}}, "notes_on_the_results": {"notes": ["Through its 10 O, Na shares faces with 2 Fe and 2 P, edges with 4 Na, 4 Fe and 1 P, and corners with 8 Na and 2 P. Through its 6 O, Fe shares faces with 2 Na, edges with 4 Na and 2 Fe, and corners with 6 P. Through its 4 O, P shares faces with 2 Na, an edge with 1 Na, and corners with 2 Na and 6 Fe.", "Another structure of this formula, one from the Materials Project in space group Cmcm, lies 7 meV per atom above the crystal.", "The relaxed crystal is itself among the listed phases, one from the Materials Project, and the Materials Project or the COD lists a sample in its space group.", "The lowest calculated mixture of competing phases rests on the fitted energy of Fe, with which that metal's compounds are usually off by 0.1 eV for each of its atoms, and seldom by over 0.3. Alloys and other metal-rich compounds of Fe are left out in r²SCAN+U, and one of them might lower the mixture.", "Occupations of the d shells' natural orbitals, out of 1 for each spin, with U = 2.5 eV on Fe: Fe, majority 1.00 × 4, 0.99 and minority 0.99, 0.12, 0.06, 0.04, 0.03.", "The electrons with a U may settle in several states, and this is the lowest that a search found in this cell.", "The band gap is direct, at the zone-boundary point k = (0, 0, 0.5). The valence bands are as high at the zone-boundary point k = (0.5, 0, 0.5), to within 0.01 eV. The conduction bands are as low at Γ, to within 0.01 eV. Here k is in the reciprocal axes of the conventional cell."]}, "run_times": {"relaxation_and_ground_state": ["The learned potential PET-OMat, first guess at the structure, which DFT may not use (28 atoms): 10 s on 4 vCPUs (AMD EPYC).", "r²SCAN+U single point, 8 runs (28 atoms): from 12 s (36 k-points, light settings) to 35 s (36 k-points, spin-polarised) on 4 vCPUs (AMD EPYC), summing to 3.1 min.", "r²SCAN+U single point, 19 runs (spin-polarised): from 9 s (28 atoms, 36 k-points, light settings) to 63 s (56 atoms, 72 k-points) on 16 vCPUs (AMD EPYC), summing to 8.6 min.", "r²SCAN+U search for the lowest filling of the orbitals, 2 runs (28 atoms, 12 k-points, spin-polarised, light settings): 24 s to 2.3 min each on 4 vCPUs (AMD EPYC).", "r²SCAN+U relaxation (28 atoms, 36 k-points, spin-polarised, 6 steps): 19 s on 16 vCPUs (AMD EPYC).", "r²SCAN+U single point with band energies, 2 runs (28 atoms, 144 k-points, spin-polarised): 34 s (bands at 45 k-points) and 43 s (bands at 92 k-points) on 16 vCPUs (AMD EPYC).", "Together these used 3.1 vCPU-hours."]}}